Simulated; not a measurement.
{"fragment": "SiH3SiH2SiH2", "formula": "Si3H7", "covered_by": "iPr-amd*, 2 in the cell, or 1.3 a nm²", "abbreviations": {"iPr-amd": "N,N'-diisopropylacetamidinate, C8H17N2"}, "face": "CoSi(100)", "about": "Part of a network of reactions for the thermal atomic layer deposition of CoSi on itself. The slab was cut from the crystal at rev-vdW-DF2's lattice (a = 4.419 Å), and is 7.5 Å thick, with its lowest 50% of atoms held and Co and Si outermost. In rev-vdW-DF2 it had the lowest surface energy, by only 1 to 3%, of 29 endings of 6 low-index faces that aren't polar, each in its smallest cell, at chemical potentials midway between those of the film's equilibria with its two neighbouring solids. In rev-vdW-DF2's tests of this slab with Cl, CO and an adatom, a finer k-mesh than the energies' moved an energy of adsorption by up to 0.008 eV (0.5%), a wider cell (where the site was the same) by 0.005 eV (0.3%), and more held layers by 0.01 eV (0.7%), where the percentages are of those energies' mean size. The clean slab has no moment in rev-vdW-DF2, but r²SCAN+rVV10 has a magnetic state that is 20 meV an atom lower, which isn't used.", "method": "Plane-wave PAW DFT in our DFT code. rev-vdW-DF2 made the structures and vibrations, from starts that learned potentials proposed, and r²SCAN+rVV10, optB88-vdW and RPBE are single points on those structures. optB88-vdW is close kin to rev-vdW-DF2, so their agreement shows little. RPBE has no dispersion, so it binds large fragments too weakly, to the slab and to each other. A star marks what is adsorbed. Energies are electronic, with no zero-point energy unless they say so. PET-MAD ran with D3 dispersion. The slab is Co64Si64, with its lowest 64 atoms held, in a cell of 1.56 nm² by 25 Å, with a dipole correction. Its k-mesh is 2×2 shifted for structures and 2×2 shifted for energies, which are extrapolated from a Gaussian smearing of 0.2 eV. Each energy had a search for lower electronic states. rev-vdW-DF2's also tested for a magnet, and the other methods have spin only where it found one. In a bond or a structure the slab's atoms are marked (s) and the layer's (l), and z is from the slab's highest atom under the layer alone. Atoms count as bonded within 1.22 times the sum of their covalent radii plus 0.1 Å, and hollows of different stacking aren't told apart. Wavenumbers are with the slab held still, so by the reduced mass the stretch of a bond to one of its atoms is too low, by up to about half where that atom is much the lighter. The layer is held still too, so the stretch of a heavy atom's bond to one of its light atoms can be several times too low. The layer's copies are spectators, and whatever the equation names is added to them. Every structure has that same count, which stay whole on the slab but are arranged anew, and its energy is taken against the layer alone, as its own search arranged it, which needn't be the lowest way. What is added can squeeze the spectators into the rest of a small cell, which can cost more than on a wide face at this coverage. Only a metal atom that is added, bare or in a complex, may bond to spectators, and not if one of its ligands is their like. Any other bond to one counts as another species, and so as another step. Whether such a layer would form, or last at a process's temperature, isn't tested here.", "the_layer_alone_in_rev-vdW-DF2": {"copies_by_their_bonds": {"N to 1 Co; N to 1 Si": 2}}, "known_errors": ["Against 9 binding energies of H, O and small molecules on Ru, Rh and Ir, derived from measurements, the mean absolute error was 0.33 eV (29% of the mean size) in rev-vdW-DF2, 0.49 (43%) in r²SCAN+rVV10, 0.33 (29%) in optB88-vdW and 0.29 (25%) in RPBE. In rev-vdW-DF2, all of them were too strong. RPBE's error is mostly that of NH₃ and two alkanes, which it binds too weakly or not at all. In rev-vdW-DF2, 7 differences between them of over 0.2 eV (0.61 on average) were 25% off, and 100% had the right sign. So rev-vdW-DF2 missed our pass mark (0.2 eV and 25%, with differences under 50% off and 85% right in sign). Trends between faces are barely tested. No measured case had a halogen, a precursor or a large ligand, or was on Mo or a compound.", "That check is of clean faces. Among spectators only two values were checked, water's binding among O on Ru and CO's barrier to burning among O on Rh (with 0.44 of a layer, against the measured 0.5), and the mean absolute error was 0.18 eV (20% of the mean size) in rev-vdW-DF2, 0.33 (37%) in r²SCAN+rVV10, 0.18 (21%) in optB88-vdW and 0.27 (30%) in RPBE. These are too few for a pass.", "A lower arrangement may exist. A fragment that is no step's reactant has seldom had such a start.", "Of 161 random states and tops on covered faces, a search twice as long from another seed found one lower by over 0.1 eV for 29 (18%), by 1.12 eV at most, and only a higher one for 25. It found one for 1 of the 2 that had none.", "In 14 random cases with no spin in the narrower cells, VASP's r²SCAN+rVV10 gave the saddles' heights over their two ends within 0.008 eV of this program's on average (1.0% of their mean size), and 0.04 eV at worst."], "search": "The learned potential PET-MAD relaxed 72 starts, and then 32 changes to the lowest. Some were set aside, as it broke up (12 starts); it bonded to a spectator (1 start). Another learned potential relaxed the lowest again. DFT relaxed 4 of the proposed structures.", "reaction": "3 SiH4(g) → SiH3SiH2SiH2* + 2.5 H2(g)", "its_energy_eV": {"covered": {"rev-vdW-DF2": -2.74, "r²SCAN+rVV10": -3.11, "optB88-vdW": -2.44, "RPBE": -0.79, "range": "2.32 eV, 102% of their mean size (0.67 eV without RPBE)", "signs": "agree"}, "clean": {"rev-vdW-DF2": -3.41, "r²SCAN+rVV10": -3.95, "optB88-vdW": -2.95, "RPBE": -2.03}}, "rise_from_the_clean_face_eV": {"rev-vdW-DF2": 0.66, "r²SCAN+rVV10": 0.84, "optB88-vdW": 0.51, "RPBE": 1.23, "range": "0.72 eV, 89% of their mean size (0.33 eV without RPBE)", "signs": "agree"}, "in_rev-vdW-DF2": {"bonded": "Si to 1 Co and 1 Si (×2); H to 1 Co (×3); Si to 1 Co", "bonded_on_the_clean_face": "Si to 2 Co and 2 Si; H to 1 Co (×3); Si to 1 Co and 1 Si (×2)", "bonds_to_the_slab_Å": {"Si1–Co(s)": [2.32], "Si1–Si(s)": [2.33], "H3–Co(s)": [1.6], "Si4–Co(s)": [2.35], "H6–Co(s)": [1.53], "Si7–Co(s)": [2.3], "Si7–Si(s)": [2.87], "H10–Co(s)": [1.53]}, "own_bonds_Å": {"Si1–H2": 1.51, "Si1–H3": 1.67, "Si1–Si4": 2.38, "Si4–H5": 1.53, "Si4–H6": 1.83, "Si4–Si7": 2.42, "Si7–H8": 1.51, "Si7–H9": 1.51, "Si7–H10": 1.83}, "bader_charge_e": -0.2, "bader_charges_e": {"Si1": 0.98, "Si4": 0.97, "Si7": 1.56}, "work_function_eV": {"the_layer_alone": 3.44, "with_it": 3.65}, "wavenumbers_cm-1": "119 136 153 180 216 254 298 314 355 387 391 425 464 480 606 633 669 687 699 820 850 895 1194 1572 1795 1827 1954 2035 2038 2067", "to_the_nearest_spectators_Å": ["H8–H(l) 2.14", "Si1–H(l) 2.91"], "structure_Å": "Si1 0.00 0.00 1.80; H2 -0.31 -0.86 3.00; H3 1.48 -0.66 1.40; Si4 -0.78 2.25 1.81; H5 -1.44 2.20 3.19; H6 -2.52 2.53 1.34; Si7 0.47 4.31 1.98; H8 -0.44 5.11 2.88; H9 1.61 3.95 2.89; H10 1.23 5.84 1.36; Si(s) -1.31 0.08 -0.13; Co(s) 1.00 -0.88 -0.11; Co(s) -2.13 2.27 -0.11; Si(s) 1.96 3.21 -0.21; Co(s) 0.93 5.31 -0.04; H(l) -2.25 6.10 3.45; H(l) 2.11 0.64 3.69"}, "notes": ["Some of the clean face's values are from a cell of another width."], "doubts": ["Some of these results are doubtful; see the notes after them."], "notes_on_the_results": {"doubts": ["In rev-vdW-DF2 1 of 3 starts of SiH3SiH2SiH2* on the clean face didn't stay as they were. The lowest of those became SiH3SiHSiH2* + H*, 0.14 eV above the given state, which may be short-lived."]}, "run_times": ["a search for a fragment's layers with the learned potential PET-MAD (236 atoms): 4,004 s on 16 vCPUs (AMD EPYC).", "anneals by molecular dynamics, and relaxations with a learned potential, and not DFT (182 atoms): 47 s on one shared H100.", "relaxations with a learned potential, and not DFT, 2 runs (182 to 192 atoms): 3 s each on one shared H100.", "rev-vdW-DF2 relaxation of a slab in our DFT code, 8 runs (182 to 192 atoms): 290 to 1,051 s each on 16 vCPUs (AMD EPYC, Intel Xeon).", "rev-vdW-DF2 single point on a slab in our DFT code, with a search for lower electronic states, 3 runs (182 to 192 atoms): 168 to 5,883 s each on 16 vCPUs (AMD EPYC, Intel Xeon).", "a search for a fragment's poses with the learned potential PET-MAD (138 atoms): 990 s on 16 vCPUs (AMD EPYC).", "a search for a fragment's poses among spectators with the learned potential PET-MAD (192 atoms): 2,115 s on 16 vCPUs (Intel Xeon).", "r²SCAN+rVV10 single point on a slab in our DFT code, with a search for lower electronic states, 2 runs (182 to 192 atoms): 308 to 472 s each on 16 vCPUs (AMD EPYC, Intel Xeon).", "optB88-vdW single point on a slab in our DFT code, with a search for lower electronic states, 2 runs (182 to 192 atoms): 66 to 71 s each on 16 vCPUs (AMD EPYC).", "RPBE single point on a slab in our DFT code, with a search for lower electronic states, 2 runs (182 to 192 atoms): 41 to 44 s each on 16 vCPUs (AMD EPYC).", "rev-vdW-DF2 force constants of an adsorbate by finite differences in our DFT code, 2 runs (192 atoms): 725 to 730 s each on 16 vCPUs (AMD EPYC)."]}